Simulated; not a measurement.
{"formula": "Rb3AcBi2Se6", "space_group": "C2/m", "property": "refractive index and optical absorption", "method": {"name": "r²SCAN with spin–orbit coupling, by independent particles, with the shift that would give HSE06's gap without the coupling, and without excitons, local fields or phonons", "program": "dft", "known_error": "In our tests it missed 15 measured gaps of compounds of Tl, Pb or Bi by 0.4 eV on average, mostly too low, and eight refractive indices were 4% too high."}, "notes": ["Each transition is smeared by 0.1 eV, which limits how well an onset is placed.", "The remaining notes are on the crystal's structure and ground state.", "Without spin–orbit coupling, the gap in r²SCAN+rVV10 of a compound of Pb, Bi or Po can be far wider than the real one, as it is in PbTe and Bi₂Te₃.", "With spin–orbit coupling a gap in r²SCAN+rVV10 is usually too narrow, so it needn't be nearer the real one than the gap without."], "values": {"refractive_index_at_long_wavelengths": 2.73, "electronic_permittivity": 7.44, "refractive_index_at_589_nm": 3.4, "refractive_index_at_589_nm_by_polarisation": {"perpendicular to the ab plane": 3.01, "along b": 3.57, "along a": 3.59}, "birefringence_at_long_wavelengths": 0.238, "birefringence_at_589_nm": 0.573, "abbe_number": null, "onset_of_direct_absorption_at_1_per_μm_eV": 2.19, "onset_above_band_gap_eV": 0.09, "onset_of_direct_absorption_at_10_per_μm_eV": 2.32, "direct_absorption_at_589_nm_per_μm": 0, "efficiency_of_an_ideal_solar_cell_0.5_μm_thick_by_direct_absorption_percent": 18.4}, "structure": {"cell": {"a": 7.586, "b": 13.143, "c": 8.344, "beta": 107.69}, "sites": [["Rb", "2a", 0, 0, 0], ["Rb", "4g", 0, 0.3352, 0], ["Bi", "4h", 0, 0.1669, 0.5], ["Ac", "2d", 0, 0.5, 0.5], ["Se", "4i", 0.2229, 0, 0.7071], ["Se", "8j", 0.2425, 0.3267, 0.7076]], "relaxed_in": "r²SCAN+rVV10", "starting_structure": "a calculated one from the Alexandria database"}, "ground_state": {"method": "r²SCAN+rVV10", "program": "dft", "energy_above_hull_meV_per_atom": 3, "magnetic_order": "none"}, "notes_on_the_results": {"notes": ["Every transition is moved up by 0.28 eV, which without the coupling would make the least direct gap 2.74 eV, as in HSE06. The coupling narrows r²SCAN's least direct gap by 0.63 eV, to 1.84 eV, which the shift makes 2.12 eV. It narrows r²SCAN's band gap by 0.64 eV, and the same change turns the 2.73 eV in HSE06 into 2.10 eV.", "The polarisations' onsets lie close together: their spread, from where one reaches 1 per μm to where all do, is 0.05 eV.", "Up to 9 eV, the mean ε₂, smoothed by 0.1 eV, has peaks of 11 at 3.1 eV, 11 at 4.7 eV and 5.3 at 7.4 eV.", "The mean index rises by 0.3255 from 656 to 486 nm, for an Abbe number of 7.4, which doesn't count, since the crystal absorbs at or near those wavelengths.", "Sunlight (AM1.5G) offers 12.5 mA/cm² above the band gap of 2.10 eV, of which a film 500 nm thick on a mirror, with no reflection at its front, absorbs 11.1. With only the radiative loss of a perfect absorber with that gap, a film's efficiency would be 18.4%.", "Without the coupling, by the same functional and shift, absorption would reach 1 per μm at 2.94 eV, which is 0.21 eV above its band gap of 2.73 eV; the index at 589 nm would be 2.94; a film's efficiency would be 5.3%."]}, "run_times": {"this_property": ["r²SCAN single point, 2 runs (12 atoms): 29 s (3×3×3 k-mesh) and 68 s (100 k-points) on 4 vCPUs (Intel Xeon).", "r²SCAN single point with band energies, 2 runs (12 atoms, 3×3×3 k-mesh): 9 s (bands at 57 k-points) and 10 s (bands at 77 k-points) on 16 vCPUs (AMD EPYC).", "HSE06 single point with band energies (12 atoms, 3×3×3 k-mesh, bands at 6 k-points): 51 s on 32 vCPUs (Intel Xeon).", "r²SCAN+SOC single point with band energies (12 atoms, 3×3×3 k-mesh, with a search for the band edges over many further k-points): 7.1 min on 16 vCPUs (AMD EPYC).", "r²SCAN+SOC single point with independent-particle optics (12 atoms, 80 k-points, 640-point k-mesh for the optics, 162 empty bands): 46 min on 32 vCPUs (Intel Xeon).", "r²SCAN single point with independent-particle optics (12 atoms, 80 k-points, 640-point k-mesh for the optics, 81 empty bands): 1.9 min on 16 vCPUs (AMD EPYC).", "r²SCAN single point with independent-particle optics (12 atoms, 45 k-points, 81 empty bands, k·p interpolation between the k-points): 24 min on 4 vCPUs (Intel Xeon).", "Together these used 29 vCPU-hours."]}}